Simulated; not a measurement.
{"formula": "La5Ga2Sb", "space_group": "I4/mcm", "property": "orbital make-up of the electronic states", "method": {"name": "r²SCAN, with Löwdin's projections of the states", "program": "our DFT code", "known_error": "In our tests on 61 crystals, our DFT code and VASP agreed within 0.05 eV on a centre and 1 point on a share nine times in ten, but another choice of orbitals often changes a share by 10 to 60% of itself, and typically moves a centre by 0.1 eV, or by 0.3 for an early metal's d and 0.7 for a metal's p."}, "notes": ["Our DFT code projects the states on free atoms' orbitals, made orthogonal by Löwdin's method, and our own script averages over energy, so counts and shares are approximate.", "A shell's centre is the mean energy of the middle 80% of its filled states, over all its element's atoms, and its marks are the means around their 10% and 90% points. Its count includes its share of the bonds, so a formally empty shell has one too.", "Energies are from the Fermi level, and states are counted down to −12 eV, or −17 for La 5d, Ga 4s, Ga 4p, Sb 5s and Sb 5p. A shell may have gaps between its marks, so its centre is a mean and needn't be a level. Weight in a distant band can pull a mark far out, and the centre too.", "Densities of states are of both spins, and are converged to about 5%, except beside narrow peaks and in dips. Those at the Fermi level are averaged over about 0.1 eV, so beside a steep edge they take in its tail.", "The rest of the states lies in shells that aren't named, such as most elements' outer s, or in no orbital, as between the atoms. Most metals' empty p shells aren't projected on, so their neighbours' counts and shares take in part of that weight.", "The d shell of La is wide enough to take in part of the neighbours' states, so its weight in the filled states and at the Fermi level can be too high.", "The f shell of La is empty in the free atom, so its count is mixed in from other states, and its weight in the filled states and at the Fermi level depends much on the projection.", "These states are calculated without spin–orbit coupling, which would split Sb 5p.", "The remaining notes are on the crystal's structure and ground state.", "r²SCAN can give a metal moments that are too large, or that the real one lacks, and can choose the wrong order."], "values": {"filled_shells": {"La 5d": {"electrons_per_atom": 2.1, "centre_eV": -1.49, "lower_mark_eV": null, "upper_mark_eV": -0.2}, "La 4f": {"electrons_per_atom": 0.1, "centre_eV": -1.04, "lower_mark_eV": -3.5, "upper_mark_eV": -0.2}, "Ga 4s": {"electrons_per_atom": 1.2, "centre_eV": -5.77, "lower_mark_eV": -6.5, "upper_mark_eV": -4.4}, "Ga 4p": {"electrons_per_atom": 2.1, "centre_eV": -1.21, "lower_mark_eV": -2.8, "upper_mark_eV": -0.4}, "Sb 5s": {"electrons_per_atom": 1.5, "centre_eV": -9.46, "lower_mark_eV": -9.6, "upper_mark_eV": -9.1}, "Sb 5p": {"electrons_per_atom": 3.7, "centre_eV": -2.8, "lower_mark_eV": -3.3, "upper_mark_eV": -1.5}}, "states_at_the_fermi_level_per_eV_per_atom": 0.77, "mean_states_per_eV_per_atom_in_ranges_from_the_fermi_level": {"−1.5 to 0 eV": 0.9, "−0.3 to 0 eV": 0.78, "0 to 0.3 eV": 1.07, "0 to 1.5 eV": 1.25}, "shares_at_the_fermi_level_percent": {"La 5d": 78, "Ga 4p": 8, "La 4f": 7, "Sb 5p": 2, "the rest": 5}, "states_at_the_fermi_level_per_eV_per_atom_of_its_element": {"La 5d": 0.96, "La 4f": 0.085, "Ga 4s": 0.011, "Ga 4p": 0.23, "Sb 5s": 0.01, "Sb 5p": 0.096}}, "structure": {"cell": {"a": 8.473, "c": 13.788}, "sites": [["La", "4c", 0, 0, 0], ["La", "16l", 0.1657, 0.6657, 0.1453], ["Ga", "8h", 0.3731, 0.8731, 0], ["Sb", "4a", 0, 0, 0.25]], "relaxed_in": "r²SCAN", "starting_structure": "a calculated one from the Alexandria database"}, "ground_state": {"method": "r²SCAN", "program": "our DFT code", "energy_above_hull_meV_per_atom": 9, "magnetic_order": "ferromagnetic"}, "notes_on_the_results": {"notes": ["Part of La 5d lies far down, among the s bands, which pull its lower mark down to −4.8 eV, so that isn't given as a value.", "Within 1.5 eV of the Fermi level the density of states, per eV and atom and averaged over about 0.1 eV, is highest (2.11) at the upper end of that range. Within 1.5 eV of the Fermi level it is lowest (0.69) at the lower end of that range."]}, "run_times": {"this_property": ["Our DFT code, r²SCAN single point with density of states, 2 runs (16 atoms, 5×5×5 k-mesh, 10×10×10 k-mesh for the density of states, spin-polarised): 4.6 to 5.8 min each on 16 vCPUs (Intel Xeon).", "Our DFT code, r²SCAN single point with density of states (16 atoms, 8×8×8 k-mesh, 10×10×10 k-mesh for the density of states, spin-polarised): 12 min on 32 vCPUs (Intel Xeon).", "Together these used 9.0 vCPU-hours."]}}